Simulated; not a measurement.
{"formula": "TaGe2", "space_group": "P6_422", "property": "relaxed structure and formation energy", "method": {"name": "r²SCAN", "program": "dft", "known_error": "On alloys and other crystals with few anions or none in our tests, it missed measured formation enthalpies by 0.05 eV per atom and volumes by 1.5% on average. Its competing phases and elements may have used one too. Put on one zero, their energies agreed within 0.13 meV per atom in nine of ten, but about one magnetic run in fifty ended in another state."}, "notes": ["A learned potential took the relaxation's first steps, and DFT finished it. No distortion of lower symmetry was looked for, except any that an order of spins or orbitals brings, so the crystal may be unstable against one.", "The values with spin–orbit coupling rest on a further run, with no atom moved. All the others leave it out.", "The hull is built from a list of measured and predicted phases of these elements, in the same method. Most of those were relaxed by a learned potential and then loosely by DFT, which in a few left the potential's cell as it was.", "In our tests the cohesive energies of 22 transition metals missed by 0.4 eV per atom on average, and a compound carries its elements' errors in proportion.", "The states at the Fermi level are averaged over about 0.1 eV.", "The formation energy is relative to bcc Ta and diamond Ge.", "Our list of phases has no other structure of this formula, so none was compared."], "structure": {"cell": {"a": 4.97, "c": 6.744}, "sites": [["Ta", "3c", 0.5, 0, 0], ["Ge", "6i", 0.1636, 0.3272, 0]], "relaxed_in": "r²SCAN", "before_relaxation": {"source": "a calculated one from the Alexandria database", "space_group": "P6_422", "cell": {"a": 5.002, "c": 6.81}, "sites": [["Ta", "3c", 0.5, 0, 0], ["Ge", "6i", 0.1643, 0.3286, 0]]}}, "values": {"formation_energy_eV_per_atom": -0.197, "energy_above_hull_meV_per_atom": 26, "cohesive_energy_eV_per_atom": 5.44, "band_gap_eV": 0.0, "states_at_fermi_level_per_eV_per_atom": 0.39, "unenhanced_sommerfeld_coefficient_mJ_per_K2_per_mol_of_atoms": 0.92, "density_g_per_cm3": 11.26, "volume_Å3_per_atom": 16.03, "magnetic_order": "none", "formation_energy_with_spin_orbit_eV_per_atom": -0.196, "band_gap_with_spin_orbit_eV": 0.0, "states_at_fermi_level_with_spin_orbit_per_eV_per_atom": 0.36, "dimensions_of_bonding": 3, "is_polar": false, "nearest_neighbours_Å": {"Ge–Ge": 2.65, "Ta–Ge": 2.67}, "neighbours": {"Ta": "10 Ge (4 at 2.67, 4 at 2.86 and 2 at 2.90 Å) and 4 Ta at 3.35 Å", "Ge": "5 Ge (2 at 2.65, 1 at 2.82 and 2 at 2.90 Å) and 5 Ta (2 at 2.67, 2 at 2.86 and 1 at 2.90 Å)"}, "lowest_mixture_of_other_formulas": [{"formula": "Ta5Ge3", "space_group": "I4/mcm", "share_of_atoms": 0.533, "formation_energy_eV_per_atom": -0.418, "structure_is_from": "our own calculations"}, {"formula": "Ge", "share_of_atoms": 0.467}], "energy_above_that_mixture_meV_per_atom": 26}, "measured": ["Measured at an unlisted temperature, as its mirror image in space group P6_222: a = 4.938 Å and c = 6.730 Å (Bulletin de l'Academie Polonaise des Sciences, Serie des Sciences Chimiques 20, 429, 1972; COD 1528656). The relaxed volume is 1.5% larger. In the measured cell, the relaxed fractional coordinates put every atom within 0.01 Å of its measured place, once that is mirrored.", "Measured: band gap 0 eV (C40, a metal, no gap).", "Measured: density 11.392 g/cm³ (CrSi2 type, X-ray density).", "Measured: density 11.28 g/cm³ (CrSi2 type, pycnometric).", "Measured: volume 15.79 Å³/atom (diffraction)."], "notes_on_the_results": {"notes": ["The relaxed crystal is itself among the listed phases, one from the Materials Project, and the Materials Project or the COD lists a sample in its space group.", "No lower state came from starting with parallel or opposed spins."]}, "run_times": {"relaxation_and_ground_state": ["The learned potential PET-MAD, first guess at the structure, which DFT may not use (9 atoms): 10 s on 4 vCPUs (Intel Xeon).", "r²SCAN single point, 9 runs: from 9 s (9 atoms, 294 k-points, light settings) to 26 s (9 atoms, 294 k-points, spin-polarised, light settings) on 4 vCPUs, summing to 2.4 min.", "r²SCAN single point, 3 runs (18 atoms, spin-polarised, light settings): from 14 s (147 k-points) to 18 s (144 k-points) on 16 vCPUs (AMD EPYC), summing to 47 s.", "r²SCAN relaxation (9 atoms, 384 k-points, 5 steps): 18 s on 4 vCPUs (Intel Xeon).", "r²SCAN relaxation (9 atoms, 800 k-points, 4 steps): 12 s on 16 vCPUs (AMD EPYC).", "r²SCAN single point with band energies (9 atoms, 384 k-points, bands at 146 k-points): 31 s on 4 vCPUs (AMD EPYC).", "r²SCAN single point with density of states (9 atoms, 180 k-points, 1,440-point k-mesh for the density of states): 20 s on 4 vCPUs (AMD EPYC).", "r²SCAN+SOC single point with density of states (9 atoms, 180 k-points, 1,440-point k-mesh for the density of states): 23 s on 16 vCPUs (AMD EPYC).", "Together these used 37 vCPU-minutes."]}}